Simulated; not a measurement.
{"formula": "FeScO3", "space_group": "P6_3/mmc", "property": "band gap and magnetic moments under pressure", "method": {"name": "r²SCAN+U (U = 2.5 eV on Fe), from cells of slightly less and more volume with the shape and atoms relaxed, at 0 K", "program": "dft", "known_error": "In our tests of r²SCAN on nine mostly stiff crystals without moments, the gap's dE/d ln V was on average 1.0 eV from the measured one and its dE/dP 7 meV per GPa, though a soft crystal's error per GPa can be many times that, and those tests say nothing of a magnet's slopes."}, "notes": ["The remaining notes are on the crystal's structure and ground state.", "Another structure of this formula, one from the Materials Project in space group P6_3cm, lies 10 meV per atom below the crystal.", "In our tests on oxides, the gap in r²SCAN with a U missed measured ones by 0.5 eV on average, and was about as often too wide as too narrow.", "r²SCAN+U can choose the wrong magnetic order, or give one to a crystal that really has none."], "caution": "Some of these results are doubtful; see the notes after them.", "structure": {"cell": {"a": 3.309, "c": 11.898}, "sites": [["Fe", "2c", "1/3", "2/3", 0.25], ["Sc", "2a", 0, 0, 0], ["O", "2b", 0, 0, 0.25], ["O", "4f", "1/3", "2/3", 0.0823]], "relaxed_in": "r²SCAN+U (U = 2.5 eV on Fe)", "starting_structure": "a calculated one from the Alexandria database"}, "values": {"gap_slope_with_pressure_meV_per_GPa": -4.5, "gap_slope_with_log_volume_eV": 0.87, "least_direct_gap_slope_with_log_volume_eV": 0.97, "log_moment_slope_with_log_volume": 0.11, "hydrostatic_bulk_modulus_GPa": 192}, "ground_state": {"method": "r²SCAN+U", "program": "dft", "energy_above_hull_meV_per_atom": 33, "band_gap_eV": 2.0, "magnetic_order": "antiferromagnetic"}, "notes_on_the_results": {"notes": ["With 2% less and more volume (steps of 0.02 in ln V), and the shape and atoms relaxed, in the same magnetic order, the pressure changes by +4.00 and −3.68 GPa, which is a bulk modulus of 192 GPa. Each 1% of volume changes a by 0.29% and c by 0.42%.", "The r²SCAN+U gap changes by −20 meV when squeezed and by +15 meV when stretched, so dE/d ln V is 0.87 eV and dE/dP is −4.5 meV per GPa.", "The least direct gap changes by −22 meV when squeezed and by +17 meV when stretched, so its dE/d ln V is 0.97 eV and its dE/dP is −5.1 meV per GPa.", "The integral of the spin density's size, which is 0.91 μB per atom, changes by −0.22% when squeezed and by +0.21% when stretched, so d ln m/d ln V is 0.11.", "Its elastic constants didn't settle whether the structure is mechanically stable, and these results are for it with its symmetry kept.", "A slope of under 1 eV in the volume is within the method's error, so even its sign is unsure.", "The remaining notes are on the crystal's structure and ground state.", "A non-collinear magnetic order, of which none was calculated, is likely to be lower.", "In its magnetic order, a distortion shifts atoms by up to 0.02 Å, which is averaged out in the structure that is given."]}, "run_times": {"this_property": ["r²SCAN+U relaxation in a fixed cell, 6 runs (40 atoms, 100 k-points, spin-polarised): from 56 s (2 steps) to 2.3 min (5 steps) on 16 vCPUs (AMD EPYC), summing to 8.2 min.", "r²SCAN+U single point with band energies, 3 runs (40 atoms, 100 k-points, bands at 31 k-points, spin-polarised): 42 to 55 s each on 16 vCPUs (AMD EPYC), summing to 2.4 min.", "Together these used 2.8 vCPU-hours."]}}